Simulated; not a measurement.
{"material": "amorphous Hf₀.₆Si₀.₄O₁.₂₂N₀.₅₂ on monolayer WSe₂", "family": "amorphous insulators on monolayer channels", "design": {"channel": "WSe2", "host": "Hf", "guest": "Si", "share": 0.4, "nitrogen": 0.3}, "what": "one periodic stack of amorphous Hf₀.₆Si₀.₄O₁.₂₂N₀.₅₂ and monolayer WSe₂, with two interfaces", "formula": "Hf29W12H8N26O61Se24Si19", "method": "A stack is periodic, with one perfect trigonal prismatic sheet of 12 formula units between the two faces of a film of the insulator. The film was melted and quenched alone by the learned potential PET-MAD, with every mass set to 25 u, and four hydrogens on each face, which extra anions balance (two H₂O in an oxide). Restraints kept it within 21 Å, the anions apart, and each hydrogen on an anion near its face. That potential, with D3's dispersion, laid the sheet on the film and set the stack's height. Then r²SCAN+rVV10 relaxed its atoms for up to about eight steps at Γ, and r²SCAN at one other k-point lined up the sheet and the film's middle by the potentials at their atoms. The insulator's edges are medians over 6 cells of the glass alone, which PET-MAD quenched and r²SCAN relaxed. They are from PBE0 with 1/ε∞ of exact exchange, in one snapshot of PET-MAD's zero-point and 300 K vibrations. The sheet is cut from the 2H crystal, as r²SCAN+rVV10 relaxes that. Its edges are the free sheet's in HSE06, each moved as spin–orbit coupling moves r²SCAN's. The code is our DFT code, but for the crystal, the spin–orbit shifts and the glass's ε∞, which are VASP's.", "check_against_measurements": {"summary": "This method failed its check, against 20 barriers for holes by photoemission on MoS₂ and WS₂ of one or more layers. A change of insulator was 1.31 eV off (root mean square), where 0.5 was allowed and predicting no change gives 1.28. The values were 1.0 eV off, and the worst, one each of TiO₂ and ZnO, 2.5 eV. Three changes of channel on silica were 0.95 eV off, against 0.57. Six conduction edges by internal photoemission were from 0.4 eV too low to 1.4 eV too high. These figures are from before hydrogen was tethered to the anions in the melt. The channel's gap, which the barrier for electrons subtracts, is unchecked, as are the density, the permittivity and the bonds.", "properties": {}}, "caveats": ["The barriers rest on the dipoles of the film's faces, which the potential and the assumed amount of hydrogen set, and the standard errors leave that out. The potential feels no long-range field, and nothing keeps a film unpolarised. So a stack's barriers are for the film's middle, between faces whose own can differ by 2 eV. An insulator that is grown on a sheet may meet it quite differently, and its screening of the sheet's gap isn't included.", "A stack has a gap if r²SCAN gives it over 0.3 eV at its one k-point. The others are averaged in, and the mean is unsound if they are the majority.", "By our own rule, a cell is partly crystallised if its cations' strongest Bragg peak is over half a perfect crystal's. Glassy ones have 0.15 to 0.4 of it, and some lie between.", "The hybrid's gaps of these glasses can miss those of real films by about 2 eV either way. Silica's is 9.9 eV against a measured 8.9 (Afanas'ev and Stesmans, 2000).", "The quick quench leaves defects in some films, such as molecules of water, or silicon with under four anions."], "this_stack": {"electron_barrier_ev": 2.368, "hole_barrier_ev": 1.024, "r2scan_gap_at_one_k_point_ev": 1.707}, "mean_of_all_stacks": {"electron_barrier_ev": 1.407, "hole_barrier_ev": 1.985, "percent_with_a_gap": 100.0}, "partly_crystallised": false, "strongest_bragg_peak_of_the_cations": 0.147, "closest_pair_across_without_hydrogen": {"atoms": "Se–O", "angstrom": 3.13}, "hydrogens_on_no_anion": 0, "quench_ps": 13.8, "structure_from_learned_potential": {"lattice_angstrom": [[11.424, 0.0, 0.0], [-5.712, 9.894, 0.0], [0.0, 0.0, 27.206]], "sites_fractional": [["W", 0.168, 0.6743, 0.0632], ["Se", 0.8342, 0.3405, 0.0011], ["Se", 0.8341, 0.3407, 0.1241], ["W", 0.3353, 0.0072, 0.0629], ["Se", 0.0019, 0.6735, 0.0016], ["Se", 0.0006, 0.6739, 0.1239], ["W", 0.1711, 0.1743, 0.062], ["Se", 0.8355, 0.84, 0.001], ["Se", 0.8345, 0.84, 0.123], ["W", 0.3352, 0.507, 0.0629], ["Se", 0.0024, 0.1745, 0.0014], ["Se", 0.0031, 0.1742, 0.1212], ["W", 0.5016, 0.8406, 0.0626], ["Se", 0.1673, 0.5071, 0.0028], ["Se", 0.1679, 0.5071, 0.124], ["W", 0.5015, 0.3406, 0.0625], ["Se", 0.1694, 0.0067, 0.0013], ["Se", 0.1683, 0.0073, 0.1238], ["W", 0.6677, 0.6733, 0.0622], ["Se", 0.336, 0.3416, 0.001], ["Se", 0.3353, 0.3406, 0.1238], ["W", 0.8338, 0.0062, 0.0618], ["Se", 0.5012, 0.6737, 0.0015], ["Se", 0.5019, 0.6739, 0.1238], ["W", 0.6683, 0.1743, 0.0626], ["Se", 0.3346, 0.8401, 0.0017], ["Se", 0.3354, 0.8407, 0.124], ["W", 0.8345, 0.5067, 0.0626], ["Se", 0.5014, 0.1736, 0.0015], ["Se", 0.502, 0.1744, 0.1239], ["W", 0.0021, 0.8404, 0.0625], ["Se", 0.6681, 0.5066, 0.0012], ["Se", 0.6679, 0.5075, 0.1236], ["W", 0.0001, 0.3416, 0.0626], ["Se", 0.6676, 0.0074, 0.001], ["Se", 0.6691, 0.0076, 0.1236], ["O", 0.4064, 0.5229, 0.8168], ["Hf", 0.569, 0.7328, 0.4144], ["O", 0.437, 0.0328, 0.383], ["O", 0.5293, 0.3929, 0.8557], ["Hf", 0.8463, 0.9646, 0.5477], ["O", 0.3243, 0.6184, 0.4647], ["Hf", 0.3401, 0.5889, 0.7458], ["N", 0.057, 0.5356, 0.6832], ["O", 0.7593, 0.537, 0.5772], ["Hf", 0.089, 0.2888, 0.7679], ["O", 0.5599, 0.0356, 0.2762], ["O", 0.758, 0.763, 0.4017], ["O", 0.5337, 0.6262, 0.7292], ["O", 0.211, 0.9787, 0.4516], ["Hf", 0.054, 0.897, 0.6183], ["Hf", 0.1488, 0.1405, 0.4242], ["Si", 0.0835, 0.3993, 0.4057], ["O", 0.5286, 0.3198, 0.6043], ["Si", 0.1433, 0.1532, 0.5435], ["Hf", 0.7174, 0.4049, 0.725], ["N", 0.8753, 0.3207, 0.7483], ["Hf", 0.4737, 0.9279, 0.3351], ["Si", 0.8409, 0.2036, 0.339], ["Si", 0.6466, 0.0153, 0.6143], ["O", 0.4929, 0.8155, 0.7546], ["O", 0.7447, 0.0833, 0.4674], ["O", 0.9715, 0.4185, 0.5569], ["O", 0.7916, 0.3232, 0.4538], ["Hf", 0.8766, 0.6797, 0.3545], ["O", 0.0657, 0.9879, 0.5497], ["Hf", 0.9287, 0.327, 0.6616], ["O", 0.3615, 0.9042, 0.6979], ["O", 0.337, 0.2013, 0.3955], ["Si", 0.7916, 0.1985, 0.4271], ["Si", 0.9398, 0.7554, 0.7347], ["Si", 0.5497, 0.5076, 0.8158], ["Hf", 0.6595, 0.6121, 0.5237], ["Hf", 0.1912, 0.7298, 0.6495], ["O", 0.7863, 0.5295, 0.4879], ["O", 0.0666, 0.4818, 0.4514], ["N", 0.1241, 0.7133, 0.4974], ["O", 0.962, 0.0008, 0.4402], ["O", 0.091, 0.3485, 0.6195], ["O", 0.4409, 0.5768, 0.3728], ["O", 0.0674, 0.0533, 0.6623], ["Si", 0.683, 0.4303, 0.6206], ["N", 0.4002, 0.4658, 0.6325], ["N", 0.8746, 0.5875, 0.7495], ["O", 0.6961, 0.9591, 0.8191], ["O", 0.0442, 0.8397, 0.7794], ["Hf", 0.8674, 0.0119, 0.6755], ["O", 0.5873, 0.6848, 0.5715], ["Si", 0.7143, 0.4083, 0.4476], ["O", 0.357, 0.2287, 0.685], ["O", 0.505, 0.2698, 0.3041], ["O", 0.1621, 0.3153, 0.8387], ["O", 0.7012, 0.1461, 0.3747], ["O", 0.2085, 0.4338, 0.5337], ["N", 0.6665, 0.9725, 0.5552], ["Si", 0.1948, 0.6393, 0.4601], ["N", 0.9373, 0.2574, 0.393], ["Hf", 0.7041, 0.1331, 0.7706], ["O", 0.7586, 0.002, 0.7354], ["Hf", 0.3208, 0.2165, 0.3233], ["Hf", 0.4192, 0.1037, 0.4443], ["O", 0.0318, 0.7912, 0.6843], ["Si", 0.1267, 0.8095, 0.4451], ["O", 0.2964, 0.7697, 0.3173], ["O", 0.6627, 0.6681, 0.8172], ["O", 0.9255, 0.0505, 0.2241], ["N", 0.5269, 0.063, 0.6144], ["N", 0.474, 0.0128, 0.4987], ["N", 0.8096, 0.8021, 0.502], ["O", 0.0278, 0.649, 0.3382], ["Hf", 0.4207, 0.0906, 0.6682], ["N", 0.1691, 0.5119, 0.3582], ["Hf", 0.1194, 0.0094, 0.8156], ["Hf", 0.5075, 0.2375, 0.8094], ["Hf", 0.3733, 0.9365, 0.5675], ["Si", 0.41, 0.3617, 0.5891], ["N", 0.5657, 0.4163, 0.7659], ["N", 0.5796, 0.8683, 0.6532], ["Hf", 0.9546, 0.5791, 0.539], ["Hf", 0.4651, 0.4359, 0.7011], ["Si", 0.6033, 0.9774, 0.4983], ["O", 0.459, 0.427, 0.535], ["N", 0.2096, 0.7421, 0.4112], ["O", 0.0303, 0.7044, 0.5956], ["N", 0.5773, 0.1835, 0.7335], ["N", 0.2538, 0.9562, 0.6205], ["Si", 0.1742, 0.6687, 0.3533], ["Hf", 0.9864, 0.0186, 0.297], ["Si", 0.2912, 0.4635, 0.3609], ["O", 0.3174, 0.1018, 0.8134], ["Si", 0.8787, 0.8353, 0.4448], ["O", 0.5386, 0.5758, 0.4644], ["O", 0.1863, 0.0882, 0.2659], ["O", 0.6571, 0.4934, 0.6715], ["O", 0.8668, 0.096, 0.3105], ["N", 0.9745, 0.7706, 0.4232], ["O", 0.5781, 0.8555, 0.3616], ["O", 0.2318, 0.2166, 0.4919], ["Hf", 0.444, 0.6779, 0.6149], ["O", 0.831, 0.3137, 0.3052], ["O", 0.6384, 0.1819, 0.8303], ["O", 0.7605, 0.546, 0.3007], ["N", 0.288, 0.5717, 0.8922], ["N", 0.2647, 0.3866, 0.7264], ["N", 0.2539, 0.2263, 0.5895], ["Si", 0.4588, 0.8349, 0.697], ["Hf", 0.1913, 0.259, 0.6586], ["N", 0.319, 0.7481, 0.5902], ["O", 0.8336, 0.8161, 0.7274], ["Si", 0.253, 0.4778, 0.8408], ["N", 0.3326, 0.673, 0.6819], ["Si", 0.0625, 0.3414, 0.5592], ["Hf", 0.3364, 0.4497, 0.4813], ["N", 0.004, 0.1761, 0.5424], ["O", 0.5567, 0.3019, 0.4544], ["O", 0.9107, 0.8342, 0.3111], ["Hf", 0.0136, 0.5242, 0.7534], ["O", 0.296, 0.3719, 0.3162], ["O", 0.8563, 0.895, 0.6139], ["N", 0.1748, 0.5219, 0.7941], ["O", 0.1127, 0.1057, 0.3505], ["N", 0.2108, 0.3572, 0.4145], ["O", 0.7669, 0.3675, 0.6485], ["O", 0.7438, 0.4687, 0.3907], ["O", 0.0071, 0.2175, 0.6979], ["O", 0.0497, 0.9676, 0.882], ["Hf", 0.6958, 0.3702, 0.3237], ["O", 0.0462, 0.1027, 0.7784], ["Hf", 0.6733, 0.8062, 0.7675], ["O", 0.5644, 0.8407, 0.469], ["N", 0.8032, 0.1251, 0.6374], ["H", 0.2102, 0.0744, 0.2333], ["H", 0.5694, 0.0216, 0.2421], ["H", 0.8669, 0.087, 0.2317], ["H", 0.9663, 0.087, 0.1917], ["H", 0.6552, 0.9411, 0.8511], ["H", 0.3627, 0.58, 0.9144], ["H", 0.212, 0.5662, 0.9128], ["H", 0.9736, 0.91, 0.9019]]}, "structure_after_r2scan": {"lattice_angstrom": [[11.424, 0.0, 0.0], [-5.712, 9.894, 0.0], [0.0, 0.0, 27.206]], "sites_fractional": [["W", 0.1708, 0.68, 0.0614], ["Se", 0.8369, 0.346, 0.999], ["Se", 0.8362, 0.3458, 0.1224], ["W", 0.3377, 0.0124, 0.0607], ["Se", 0.0045, 0.6791, 0.9994], ["Se", 0.0032, 0.6796, 0.1223], ["W", 0.1728, 0.1796, 0.0599], ["Se", 0.8376, 0.8453, 0.9987], ["Se", 0.837, 0.8448, 0.1215], ["W", 0.337, 0.5117, 0.0609], ["Se", 0.0044, 0.1799, 0.999], ["Se", 0.0055, 0.1795, 0.1201], ["W", 0.5039, 0.8459, 0.0608], ["Se", 0.1688, 0.5122, 0.0009], ["Se", 0.1704, 0.5124, 0.1225], ["W", 0.5041, 0.3461, 0.0603], ["Se", 0.172, 0.0125, 0.9989], ["Se", 0.171, 0.0128, 0.1219], ["W", 0.671, 0.6785, 0.0603], ["Se", 0.3381, 0.3467, 0.9985], ["Se", 0.3379, 0.3455, 0.122], ["W", 0.8368, 0.0113, 0.06], ["Se", 0.5038, 0.679, 0.9995], ["Se", 0.5044, 0.6788, 0.1219], ["W", 0.6709, 0.1794, 0.0605], ["Se", 0.337, 0.8454, 0.9994], ["Se", 0.3381, 0.8465, 0.1225], ["W", 0.837, 0.5123, 0.0607], ["Se", 0.5039, 0.1789, 0.999], ["Se", 0.5044, 0.1797, 0.1219], ["W", 0.0044, 0.8461, 0.0603], ["Se", 0.671, 0.5121, 0.9988], ["Se", 0.6703, 0.5123, 0.122], ["W", 0.0025, 0.3463, 0.0609], ["Se", 0.6701, 0.0122, 0.999], ["Se", 0.6714, 0.0127, 0.1219], ["O", 0.4062, 0.5202, 0.8176], ["Hf", 0.5708, 0.7312, 0.4158], ["O", 0.4378, 0.0335, 0.3839], ["O", 0.5318, 0.3924, 0.8567], ["Hf", 0.8472, 0.9631, 0.5468], ["O", 0.3219, 0.6145, 0.466], ["Hf", 0.336, 0.5875, 0.7458], ["N", 0.0586, 0.5356, 0.6862], ["O", 0.757, 0.5349, 0.5783], ["Hf", 0.0866, 0.2877, 0.7688], ["O", 0.5696, 0.0375, 0.277], ["O", 0.7582, 0.7581, 0.402], ["O", 0.5303, 0.6229, 0.7307], ["O", 0.2104, 0.9769, 0.4528], ["Hf", 0.0516, 0.8953, 0.6186], ["Hf", 0.1462, 0.1372, 0.4249], ["Si", 0.0828, 0.3987, 0.4055], ["O", 0.5272, 0.3171, 0.6059], ["Si", 0.1428, 0.1526, 0.5441], ["Hf", 0.7165, 0.407, 0.7261], ["N", 0.8752, 0.3222, 0.7488], ["Hf", 0.4801, 0.9316, 0.3366], ["Si", 0.8416, 0.2049, 0.3376], ["Si", 0.6467, 0.0164, 0.6142], ["O", 0.4926, 0.8147, 0.7542], ["O", 0.7431, 0.0757, 0.4649], ["O", 0.9729, 0.4192, 0.5579], ["O", 0.7858, 0.3152, 0.4543], ["Hf", 0.8779, 0.6776, 0.3545], ["O", 0.0642, 0.9867, 0.5495], ["Hf", 0.9283, 0.326, 0.6636], ["O", 0.3634, 0.9049, 0.6982], ["O", 0.3329, 0.1975, 0.3956], ["Si", 0.7891, 0.1943, 0.426], ["Si", 0.939, 0.7547, 0.7349], ["Si", 0.5495, 0.5059, 0.8166], ["Hf", 0.657, 0.6075, 0.5244], ["Hf", 0.1911, 0.7286, 0.6508], ["O", 0.7849, 0.5256, 0.4884], ["O", 0.0643, 0.4792, 0.4514], ["N", 0.1222, 0.7104, 0.4981], ["O", 0.9599, 0.9974, 0.4417], ["O", 0.0899, 0.3471, 0.6211], ["O", 0.4408, 0.5786, 0.3734], ["O", 0.0645, 0.0493, 0.6631], ["Si", 0.682, 0.4286, 0.6219], ["N", 0.3989, 0.4637, 0.6332], ["N", 0.8735, 0.5876, 0.7508], ["O", 0.693, 0.9533, 0.8205], ["O", 0.0454, 0.8414, 0.779], ["Hf", 0.8643, 0.0097, 0.6759], ["O", 0.5874, 0.6845, 0.5714], ["Si", 0.7134, 0.4052, 0.4479], ["O", 0.3542, 0.2268, 0.6864], ["O", 0.503, 0.2672, 0.3055], ["O", 0.1616, 0.3135, 0.8402], ["O", 0.7, 0.1472, 0.3726], ["O", 0.2109, 0.4339, 0.5359], ["N", 0.6696, 0.9754, 0.5551], ["Si", 0.193, 0.6365, 0.4609], ["N", 0.9357, 0.257, 0.3921], ["Hf", 0.7043, 0.1322, 0.7711], ["O", 0.7571, 0.9998, 0.7364], ["Hf", 0.3185, 0.214, 0.324], ["Hf", 0.4178, 0.1028, 0.445], ["O", 0.031, 0.7888, 0.6844], ["Si", 0.1273, 0.8078, 0.446], ["O", 0.3032, 0.7731, 0.3187], ["O", 0.6625, 0.6664, 0.8183], ["O", 0.9162, 0.0397, 0.2231], ["N", 0.5244, 0.0612, 0.6143], ["N", 0.4756, 0.0131, 0.4982], ["N", 0.8085, 0.7965, 0.5024], ["O", 0.0331, 0.6542, 0.3378], ["Hf", 0.4177, 0.0897, 0.668], ["N", 0.1696, 0.5126, 0.3584], ["Hf", 0.1211, 0.009, 0.8161], ["Hf", 0.5088, 0.2352, 0.8105], ["Hf", 0.3718, 0.9351, 0.5672], ["Si", 0.4084, 0.3593, 0.5902], ["N", 0.564, 0.4144, 0.7667], ["N", 0.5817, 0.8693, 0.6529], ["Hf", 0.9529, 0.5771, 0.5402], ["Hf", 0.4619, 0.4341, 0.7022], ["Si", 0.6033, 0.9754, 0.4983], ["O", 0.4582, 0.4239, 0.536], ["N", 0.2104, 0.7409, 0.4122], ["O", 0.029, 0.7022, 0.5962], ["N", 0.5785, 0.1848, 0.7351], ["N", 0.2526, 0.9544, 0.6207], ["Si", 0.1782, 0.6711, 0.3539], ["Hf", 0.9854, 0.0166, 0.2972], ["Si", 0.2916, 0.4638, 0.3617], ["O", 0.3184, 0.1001, 0.8143], ["Si", 0.8786, 0.8311, 0.4452], ["O", 0.5365, 0.5719, 0.4647], ["O", 0.1832, 0.0897, 0.2655], ["O", 0.6552, 0.4924, 0.6724], ["O", 0.8667, 0.0963, 0.3094], ["N", 0.9761, 0.7693, 0.4229], ["O", 0.5815, 0.8579, 0.3642], ["O", 0.2309, 0.2161, 0.4922], ["Hf", 0.4436, 0.6762, 0.6147], ["O", 0.8335, 0.316, 0.3039], ["O", 0.6397, 0.1804, 0.8313], ["O", 0.761, 0.5422, 0.3009], ["N", 0.2887, 0.5735, 0.8918], ["N", 0.2614, 0.3855, 0.7268], ["N", 0.253, 0.2224, 0.5905], ["Si", 0.4603, 0.8349, 0.6966], ["Hf", 0.1882, 0.2548, 0.6599], ["N", 0.3186, 0.7478, 0.5908], ["O", 0.8323, 0.8143, 0.7275], ["Si", 0.2534, 0.4757, 0.8414], ["N", 0.3342, 0.6735, 0.6815], ["Si", 0.0636, 0.3415, 0.5607], ["Hf", 0.3349, 0.4466, 0.4821], ["N", 0.0046, 0.1767, 0.5431], ["O", 0.5546, 0.3023, 0.4538], ["O", 0.9117, 0.833, 0.3115], ["Hf", 0.0128, 0.5244, 0.7558], ["O", 0.298, 0.3714, 0.3173], ["O", 0.8559, 0.8951, 0.6131], ["N", 0.174, 0.5185, 0.7953], ["O", 0.1091, 0.1039, 0.3511], ["N", 0.2093, 0.3557, 0.4146], ["O", 0.7679, 0.368, 0.6494], ["O", 0.7465, 0.4661, 0.3911], ["O", 0.0052, 0.2134, 0.6991], ["O", 0.053, 0.9644, 0.8833], ["Hf", 0.6949, 0.3668, 0.3244], ["O", 0.0484, 0.1027, 0.7793], ["Hf", 0.6712, 0.8032, 0.7683], ["O", 0.5618, 0.8352, 0.4709], ["N", 0.8023, 0.1265, 0.6386], ["H", 0.2074, 0.0758, 0.233], ["H", 0.5615, 0.0199, 0.2424], ["H", 0.8581, 0.076, 0.2319], ["H", 0.964, 0.0857, 0.193], ["H", 0.6506, 0.935, 0.8523], ["H", 0.3643, 0.5872, 0.9146], ["H", 0.2139, 0.5765, 0.9103], ["H", 0.9664, 0.9089, 0.8981]]}, "definitions": "The barrier for holes is the channel's valence edge less the insulator's, and that for electrons is the insulator's conduction edge less the channel's. By our own rule, the glass's valence edge passes over one filled level for every 20 anions, which in oxides usually puts it 0.2 to 0.7 eV under the highest, and with nitrogen can put it further. Its conduction edge passes over up to as many empty levels that are spread over fewer than ten atoms.", "run_times": ["r²SCAN and HSE06 on the channel in our DFT code, 2 runs (3 to 12 atoms): 24 to 45 s each on 16 vCPUs (AMD EPYC, Intel Xeon).", "melt, quench and vibrations of the glass with PET-MAD, 6 runs (110 atoms): 1,594 to 2,235 s each on 4 vCPUs (AMD EPYC).", "r²SCAN relaxation of the glass in our DFT code, 6 runs (110 atoms): 132 to 493 s each on 16 vCPUs (AMD EPYC, Intel Xeon).", "levels of the glass in our DFT code, once with HSE06 and twice with dielectric-dependent PBE0, 6 runs (110 atoms): 408 to 631 s each on 16 vCPUs (AMD EPYC, Intel Xeon).", "melt and quench of the film with PET-MAD, 16 runs (143 atoms): 850 to 3,036 s each on 4 vCPUs (AMD EPYC, Intel Xeon).", "relaxation of the sheet on the film with PET-MAD and D3, 16 runs (179 atoms): 401 to 699 s each on 4 vCPUs (AMD EPYC).", "r²SCAN+rVV10 relaxation of the stack in our DFT code, 16 runs (179 atoms): 106 to 358 s each on 16 vCPUs (AMD EPYC, Intel Xeon)."]}